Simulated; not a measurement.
{"formula": "IrPd2Pt", "space_group": "P4mm", "property": "relaxed structure and formation energy", "method": {"name": "r²SCAN", "program": "dft", "known_error": "On alloys and other crystals with few anions or none in our tests, it missed measured formation enthalpies by 0.05 eV per atom and volumes by 1.5% on average. Its competing phases and elements may have used any of our builds. Put on one zero, their energies agreed within 0.13 meV per atom in nine of ten, but about one magnetic run in fifty ended in another state."}, "notes": ["A learned potential took the relaxation's first steps, and DFT finished it. No distortion of lower symmetry was looked for, except any that an order of spins or orbitals brings, so the crystal may be unstable against one.", "The values with spin–orbit coupling rest on a further run, with no atom moved and the spins started along c. All the others leave it out.", "The hull is built from a list of measured and predicted phases of these elements, in the same method. Most of those were relaxed by a learned potential and then loosely by DFT, which in a few left the potential's cell as it was.", "In our tests the cohesive energies of 22 transition metals missed by 0.4 eV per atom on average, and a compound carries its elements' errors in proportion.", "The states at the Fermi level are averaged over about 0.1 eV.", "A label such as Pd1 counts that element's sites, in the structure's order.", "The formation energy is relative to fcc Ir, fcc Pd (ferromagnetic in r²SCAN, unlike the real metal; the moments lower that metal by about 10 meV per Pd atom) and fcc Pt.", "Our list of phases has no other structure of this formula, so none was compared.", "The magnetic orders were compared without spin–orbit coupling, which is strong on Ir, and can change which is lowest."], "caution": "Some of these results are doubtful; see the notes after them.", "structure": {"cell": {"a": 2.764, "c": 7.763}, "sites": [["Ir", "1a", 0, 0, 0], ["Pd", "1a", 0, 0, 0.5004], ["Pd", "1b", 0.5, 0.5, 0.7567], ["Pt", "1b", 0.5, 0.5, 0.2428]], "relaxed_in": "r²SCAN", "before_relaxation": {"source": "a calculated one from the Alexandria database", "space_group": "P4mm", "cell": {"a": 2.79, "c": 7.817}, "sites": [["Ir", "1a", 0, 0, 0], ["Pd", "1a", 0, 0, 0.4988], ["Pd", "1b", 0.5, 0.5, 0.7568], ["Pt", "1b", 0.5, 0.5, 0.2416]]}}, "values": {"formation_energy_eV_per_atom": 0.064, "energy_above_hull_meV_per_atom": 88, "cohesive_energy_eV_per_atom": 5.19, "band_gap_eV": 0.0, "states_at_fermi_level_per_eV_per_atom": 1.43, "unenhanced_sommerfeld_coefficient_mJ_per_K2_per_mol_of_atoms": 3.37, "density_g_per_cm3": 16.81, "volume_Å3_per_atom": 14.82, "magnetic_order": "ferromagnetic", "kind_of_order_is_decided_in_this_method": false, "net_moment_μB_per_formula_unit": 0.84, "formation_energy_with_spin_orbit_eV_per_atom": 0.054, "band_gap_with_spin_orbit_eV": 0.0, "states_at_fermi_level_with_spin_orbit_per_eV_per_atom": 1.54, "dimensions_of_bonding": 3, "is_polar": true, "nearest_neighbours_Å": {"Ir–Pd": 2.72, "Ir–Pt": 2.72, "Pd–Pd": 2.76}, "neighbours": {"Ir": "4 Pt at 2.72 Å, 4 Pd at 2.72 Å and 4 Ir at 2.76 Å [cuboctahedron]", "Pd1": "8 Pd (4 at 2.76 and 4 at 2.79 Å) and 4 Pt at 2.80 Å [cuboctahedron]", "Pd2": "4 Ir at 2.72 Å and 8 Pd (4 at 2.76 and 4 at 2.79 Å) [cuboctahedron]", "Pt": "4 Ir at 2.72 Å, 4 Pt at 2.76 Å and 4 Pd at 2.80 Å [cuboctahedron]"}, "lowest_mixture_of_other_formulas": [{"formula": "Pd5Pt3", "space_group": "R-3m", "share_of_atoms": 0.5, "formation_energy_eV_per_atom": -0.035, "structure_is_from": "Alexandria"}, {"formula": "Pd3Pt", "space_group": "Cmmm", "share_of_atoms": 0.25, "formation_energy_eV_per_atom": -0.026, "structure_is_by_analogy": true}, {"formula": "Ir", "share_of_atoms": 0.25}], "energy_above_that_mixture_meV_per_atom": 88}, "notes_on_the_results": {"notes": ["The magnetic order is undecided, since the lowest states are too close to rank with confidence. DFT often gives a metal weak moments that the real one lacks, so this one's may not be real.", "Spin–orbit coupling takes its largest spin moment from 0.43 to 0.09 μB."]}, "run_times": {"relaxation_and_ground_state": ["The learned potential PET-MAD, first guess at the structure, which DFT may not use (4 atoms): 11 s on 4 vCPUs (AMD EPYC).", "r²SCAN single point, 28 runs: from 8 s (4 atoms, 144 k-points, spin-polarised) to 28 s (8 atoms, 392 k-points, spin-polarised, light settings) on 4 vCPUs (AMD EPYC), summing to 9.2 min.", "r²SCAN single point, 8 runs (8 atoms, spin-polarised, light settings): from 9 s to 13 s (both of those: 384 k-points) on 16 vCPUs (AMD EPYC), summing to 82 s.", "r²SCAN relaxation, 2 runs (4 atoms, 600 k-points, spin-polarised, 5 steps): 27 to 34 s each on 4 vCPUs (AMD EPYC).", "r²SCAN relaxation, 3 runs (4 atoms, 3,468 k-points): from 14 s (7 steps) to 36 s (spin-polarised, 6 steps) on 16 vCPUs (AMD EPYC), summing to 84 s.", "r²SCAN single point with band energies (4 atoms, 3,468 k-points, bands at 333 k-points, spin-polarised): 22 s on 16 vCPUs (AMD EPYC).", "r²SCAN single point with density of states (4 atoms, 2,250 k-points, spin-polarised): 58 s on 4 vCPUs (AMD EPYC).", "r²SCAN+SOC single point with density of states, 2 runs (4 atoms, 2,250 k-points): 39 to 42 s each on 16 vCPUs (AMD EPYC).", "r²SCAN+SOC single point with density of states (4 atoms, 2,250 k-points): 10 min on 16 vCPUs (AMD EPYC).", "Together these used 4.7 vCPU-hours."]}}